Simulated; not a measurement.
{"formula": "Ag4BrCl2F", "space_group": "Pmn2_1", "property": "orbital make-up of the electronic states", "method": {"name": "r²SCAN+rVV10, with Löwdin's projections of the states", "program": "our DFT code", "known_error": "In our tests on 61 crystals, our DFT code and VASP agreed within 0.05 eV on a centre and 1 point on a share nine times in ten, but another choice of orbitals often changes a share by 10 to 60% of itself, and typically moves a centre by 0.1 eV, or by 0.3 for an early metal's d and 0.7 for a metal's p."}, "notes": ["Our DFT code projects the states on free atoms' orbitals, made orthogonal by Löwdin's method, and our own script averages over energy, so counts and shares are approximate.", "A shell's centre is the mean energy of the middle 80% of its filled states, over all its element's atoms, and its marks are the means around their 10% and 90% points. Its count includes its share of the bonds, so a formally empty shell has one too.", "What a shell has below the lowest energy that is counted, as in the 2s bands of N, O and F, is left out, so its count can be short.", "Energies are from the valence-band top, and states are counted down to −12 eV. A shell may have gaps between its marks, so its centre is a mean and needn't be a level. Weight in a distant band can pull a mark far out, and the centre too.", "The shares of the highest filled and the lowest empty state are means over any states that are degenerate with them. Those within 0.3 eV can differ, since a flatter band nearby can outweigh that state.", "These states are calculated without spin–orbit coupling, which would split Br 4p.", "The remaining notes are on the crystal's structure and ground state.", "r²SCAN+rVV10 puts Cu's and Ag's filled d levels too high, so such a compound's gap is typically 1 to 2 eV too narrow, and can close."], "caution": "Some of these results are doubtful; see the notes after them.", "values": {"filled_shells": {"Ag 4d": {"electrons_per_atom": 9.9, "centre_eV": -2.55, "lower_mark_eV": -4.3, "upper_mark_eV": -1.3}, "Br 4p": {"electrons_per_atom": 5.5, "centre_eV": -3.23, "lower_mark_eV": -4.8, "upper_mark_eV": -0.7}, "Cl 3p": {"electrons_per_atom": 5.5, "centre_eV": -3.7, "lower_mark_eV": -5.4, "upper_mark_eV": -1.0}, "F 2p": {"electrons_per_atom": 5.7, "centre_eV": -3.58, "lower_mark_eV": -4.7, "upper_mark_eV": -1.3}}, "shares_within_0.3_eV_of_the_valence_band_top_percent": {"Ag 4d": 49, "Cl 3p": 24, "Br 4p": 19, "F 2p": 5, "the rest": 2}, "shares_within_0.3_eV_of_the_conduction_band_bottom_percent": {"Ag 4d": 9, "Cl 3p": 6, "Br 4p": 4, "F 2p": 1, "the rest": 80}, "shares_of_the_highest_filled_state_percent": {"Ag 4d": 50, "Cl 3p": 23, "Br 4p": 20, "F 2p": 5, "the rest": 2}, "shares_of_the_lowest_empty_state_percent": {"Ag 4d": 9, "Cl 3p": 4, "Br 4p": 3, "the rest": 83}}, "structure": {"cell": {"a": 8.046, "b": 7.638, "c": 5.467}, "sites": [["Ag", "2a", 0, 0.0353, 0.0159], ["Ag", "2a", 0, 0.6517, 0.5], ["Ag", "4b", 0.2903, 0.6741, 1.0143], ["Br", "2a", 0, 0.0492, 0.5175], ["Cl", "4b", 0.2002, 0.3367, 0.0166], ["F", "2a", 0, 0.7363, 0.0298]], "relaxed_in": "r²SCAN+rVV10", "starting_structure": "a calculated one from the Alexandria database"}, "ground_state": {"method": "r²SCAN+rVV10", "program": "our DFT code", "energy_above_hull_meV_per_atom": 55, "magnetic_order": "none"}, "notes_on_the_results": {"notes": ["The rest of the states lies in shells that aren't named, such as most elements' outer s, or in no orbital, as between the atoms. At the conduction-band bottom it is so large that the named shells are a poor description. Most metals' empty p shells aren't projected on, so their neighbours' counts and shares take in part of that weight.", "The remaining notes are on the crystal's structure and ground state.", "The crystal's relaxation moved far from the starting structure."]}, "run_times": {"this_property": ["Our DFT code, r²SCAN+rVV10 single point with density of states (16 atoms, 60 k-points, 560-point k-mesh for the density of states): 36 s on 16 vCPUs (AMD EPYC)."]}}